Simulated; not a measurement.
{"material": "amorphous SiO₂/largely crystalline HfO₂ with an oxide layer of 50% Cs and 50% Sc", "family": "dipole layers between amorphous silica and largely crystalline hafnia", "design": {"dopant": "Cs", "codopant": "Sc", "share": 50}, "added_cations_1e14_per_cm2": {"Cs": 3.63, "Sc": 3.63}, "method": "Learned potentials made this structure. NEP89 quenched the two films, and PET-MAD relaxed them, and then, with every mass set to 25 u, melted the middle of the stack at 5000 K, held it at 3200 K for 4.5 ps, cooled it to 1400 K in 9 ps and then to 100 K, and relaxed it. r²SCAN at 500 eV (PAW, Γ point, dipole correction) then relaxed it for up to 12 steps, towards 0.12 eV/Å. Atoms tagged 0 stayed where the potentials put them, and those tagged 2 moved as one body. The undoped stacks' and crystalline oxides' values were calculated beforehand in the DFT code, with the same PAW files. A threshold shift is the vacuum step of a blank, which is the same stack with a layer of HfO₂, less this stack's.", "check_against_measurements": "This method missed its check: for six elements, differences between mean shifts were 0.32 V off, where 0.25 was allowed and predicting no change gives 0.44. That supports a large change's direction, and not its size. The other quantities are unchecked. No measured shift was compared for Cs. Measured with Sc alone, in other stacks: −0.05 V for a whole film of its oxide, with fixed charge taken out (Adachi et al., ECS Transactions 11(4), 157, 2007).", "limits": "There is no silicon channel, gate metal or fixed charge, and the layer was put at the interface by hand. The potentials have no explicit long-range electrostatics. PET-MAD's energies favour large dipoles more than r²SCAN's do, so it probably exaggerates differences between layers. The slab's free faces can set its gap. The melt's height is fixed by an assumed volume for each oxide, which the added thickness mostly repeats.", "note": "This is one small glass. Its step scatters from glass to glass by 0.6 to 1.2 V, depending on the layer, so only the mean of many is a prediction. A state's shares are as the DFT code divides it among the atoms, and another division would give other shares.", "zero_of_the_shifts": "The blank only adds HfO₂ to HfO₂, which should shift nothing, yet its vacuum step lies 0.26 ± 0.05 V from that of the stack with no layer, for an unknown cause. So the zero of these shifts is unsure by about that much, and those from the blank were mostly more negative than the measured ones.", "threshold_shift_of_all_cells_V": {"mean": -1.004, "standard_error": 0.094, "cells": 127, "mean_from_the_stack_with_no_layer": -0.738}, "r2SCAN": {"vacuum_step_hafnia_less_silica_eV": 0.295, "slab_gap_eV": 3.182, "highest_filled_state_shares": {"O": 0.95, "Si": 0.0, "Hf": 0.02, "Sc": 0.02, "Cs": 0.01}, "lowest_empty_state_shares": {"O": 0.57, "Si": 0.42, "Hf": 0.0, "Sc": 0.01, "Cs": 0.01}, "threshold_shift_V": -1.935, "largest_force_left_eV_per_angstrom": 0.048, "dopants": {"Cs": {"effective_coordination_number": 6.88, "oxygen_bond_angstrom": 3.217, "share_of_its_oxygens_on_Si": 0.74, "share_of_its_oxygens_on_Hf": 0.3}, "Sc": {"effective_coordination_number": 4.32, "oxygen_bond_angstrom": 2.02, "share_of_its_oxygens_on_Si": 0.47, "share_of_its_oxygens_on_Hf": 0.53}}, "Si_O_Si_bridges": 42, "oxygens_on_one_Si": 11, "O_O_bonds": 0}, "HSE06_on_that_structure": {"vacuum_step_hafnia_less_silica_eV": 0.264, "slab_gap_eV": 4.18}, "structure_from_the_learned_potentials": {"cell_angstrom": [10.5, 10.5, 29.0], "elements": "O O Si O Si O Si O O O O Si O Si O O Si O O O O O O Si O O O O Si O O O Si Si Si O O Si O O Si O Si O O Si Si O O Si O Si Si O Si Si O O O O O O O O O O O Si O O Si Si O O Hf Hf O O O Hf Hf O O O O Hf Hf O Hf O Hf Hf O O O O O O O Hf Hf O O O O O O O O O Hf Hf O O O Hf Hf O O Hf O Hf O O O O Hf O Hf Hf O Hf Hf O O O O O Hf O Hf O O O Sc O Cs Sc O Sc O O Cs Sc O Cs O O O Cs", "tags": "0000110011101101010100000011000010000101101100111010111101000110010010101112212211121221222121112122111121111221121212222122211122211222121212211111111111111111", "positions_angstrom": [[2.664, 7.051, 7.29], [5.564, 3.476, 7.762], [6.219, 0.589, 6.791], [2.446, 10.055, 8.701], [4.13, 4.302, 11.607], [7.472, 9.206, 12.963], [6.163, 3.412, 6.261], [1.375, 8.033, 5.257], [5.65, 0.327, 12.308], [6.618, 6.531, 9.814], [0.358, 5.644, 11.241], [8.824, 4.387, 7.079], [4.794, 5.814, 11.619], [5.532, 7.835, 16.367], [7.292, 1.156, 7.904], [9.154, 6.894, 9.773], [5.41, 6.345, 5.768], [4.039, 7.197, 9.582], [6.736, 7.254, 5.458], [0.263, 10.12, 10.06], [0.376, 8.959, 7.509], [8.032, 5.595, 7.759], [9.531, 3.603, 8.319], [0.558, 3.048, 8.341], [3.46, 4.846, 8.34], [6.916, 9.828, 6.057], [4.811, 3.52, 12.809], [7.19, 10.029, 10.214], [0.179, 8.973, 5.91], [4.008, 6.889, 5.073], [3.392, 2.081, 8.362], [5.607, 4.732, 5.444], [0.984, 4.101, 11.309], [7.649, 8.38, 6.249], [3.836, 6.4, 8.217], [9.908, 4.815, 5.938], [5.872, 1.86, 5.794], [0.178, 9.946, 11.729], [5.21, 6.528, 7.366], [1.17, 7.745, 9.685], [9.494, 2.157, 12.909], [7.77, 8.082, 7.859], [5.272, 6.979, 10.601], [10.156, 8.274, 11.78], [9.162, 8.438, 5.611], [3.307, 0.58, 7.739], [7.875, 6.789, 8.818], [9.626, 0.688, 12.11], [0.284, 3.152, 12.423], [0.934, 4.253, 5.833], [2.515, 4.392, 11.801], [4.21, 3.451, 8.625], [7.155, 0.962, 9.504], [9.406, 1.881, 14.506], [1.068, 9.228, 8.962], [6.521, 9.598, 11.731], [0.987, 2.714, 5.211], [4.478, 3.536, 10.22], [1.383, 4.032, 7.362], [1.86, 5.415, 5.2], [4.829, 0.07, 7.487], [1.032, 3.282, 9.88], [6.808, 2.192, 10.341], [2.594, 0.757, 6.284], [7.766, 3.491, 6.28], [8.184, 2.974, 12.459], [0.278, 0.039, 5.404], [2.464, 6.873, 5.67], [5.561, 8.329, 11.388], [0.528, 1.597, 7.593], [10.492, 7.144, 10.645], [1.073, 1.298, 6.063], [7.073, 7.287, 16.249], [7.83, 3.372, 20.083], [8.951, 5.14, 19.766], [2.683, 8.668, 23.506], [1.212, 8.671, 22.112], [2.663, 10.36, 20.201], [9.183, 8.679, 21.905], [2.685, 1.666, 23.505], [9.011, 8.639, 19.846], [10.369, 0.033, 20.311], [7.994, 7.02, 19.719], [1.537, 10.42, 23.926], [10.366, 3.398, 20.243], [2.684, 5.164, 23.503], [0.1, 3.418, 22.39], [5.103, 3.367, 20.294], [7.937, 5.17, 23.49], [3.982, 6.917, 23.876], [5.347, 6.919, 22.4], [3.788, 1.599, 19.753], [3.98, 10.418, 23.881], [7.838, 2.043, 17.861], [5.343, 8.774, 17.857], [2.48, 3.846, 16.719], [9.184, 1.669, 21.908], [0.044, 1.697, 18.239], [1.215, 5.167, 22.107], [5.344, 10.418, 22.402], [1.319, 3.428, 18.287], [4.93, 4.891, 18.299], [5.192, 10.331, 20.128], [8.445, 4.362, 15.47], [3.929, 8.672, 21.92], [7.683, 4.993, 18.171], [10.488, 6.968, 20.172], [5.256, 1.646, 18.32], [2.495, 1.37, 18.165], [6.459, 8.67, 22.107], [5.348, 3.418, 22.4], [7.746, 2.533, 15.751], [5.999, 3.469, 16.433], [6.461, 1.667, 22.113], [10.421, 6.892, 16.464], [0.102, 6.919, 22.389], [3.992, 8.742, 19.665], [9.234, 6.922, 23.858], [6.791, 10.417, 23.924], [7.936, 8.67, 23.492], [9.187, 5.171, 21.905], [3.771, 5.088, 19.86], [1.537, 3.419, 23.927], [9.232, 10.422, 23.868], [3.933, 1.666, 21.919], [2.331, 8.552, 18.426], [1.234, 10.401, 18.8], [10.272, 8.903, 18.282], [7.938, 1.668, 23.496], [0.099, 10.422, 22.393], [3.981, 3.414, 23.876], [6.479, 0.094, 18.08], [9.106, 1.794, 19.68], [6.461, 5.17, 22.106], [6.792, 3.422, 23.921], [1.539, 6.916, 23.921], [2.271, 5.712, 18.761], [9.232, 3.42, 23.861], [0.82, 6.997, 18.233], [3.933, 5.165, 21.919], [6.402, 3.472, 18.56], [1.215, 1.67, 22.111], [6.793, 6.921, 23.919], [7.932, 10.355, 19.419], [6.43, 10.214, 14.447], [4.454, 6.621, 16.171], [9.903, 9.538, 15.263], [6.335, 2.277, 12.424], [6.512, 1.748, 14.351], [8.585, 5.903, 16.639], [5.163, 8.953, 15.221], [10.302, 5.012, 18.222], [2.744, 1.545, 14.283], [4.325, 4.649, 16.484], [2.607, 3.328, 19.825], [2.153, 7.033, 14.127], [7.246, 0.093, 16.255], [4.658, 6.946, 20.257], [1.403, 9.984, 12.703], [7.792, 6.01, 13.062]]}, "structure_after_r2SCAN": {"cell_angstrom": [10.5, 10.5, 29.0], "elements": "O O Si O Si O Si O O O O Si O Si O O Si O O O O O O Si O O O O Si O O O Si Si Si O O Si O O Si O Si O O Si Si O O Si O Si Si O Si Si O O O O O O O O O O O Si O O Si Si O O Hf Hf O O O Hf Hf O O O O Hf Hf O Hf O Hf Hf O O O O O O O Hf Hf O O O O O O O O O Hf Hf O O O Hf Hf O O Hf O Hf O O O O Hf O Hf Hf O Hf Hf O O O O O Hf O Hf O O O Sc O Cs Sc O Sc O O Cs Sc O Cs O O O Cs", "tags": "0000110011101101010100000011000010000101101100111010111101000110010010101112212211121221222121112122111121111221121212222122211122211222121212211111111111111111", "positions_angstrom": [[2.664, 7.051, 7.29], [5.564, 3.476, 7.762], [6.219, 0.589, 6.791], [2.446, 10.055, 8.701], [4.248, 4.284, 11.599], [7.674, 9.112, 12.767], [6.163, 3.412, 6.261], [1.375, 8.033, 5.257], [5.836, 0.321, 12.313], [6.675, 6.573, 9.82], [0.446, 5.611, 11.162], [8.824, 4.387, 7.079], [4.884, 5.808, 11.605], [6.198, 7.783, 16.241], [7.292, 1.156, 7.904], [9.227, 6.903, 9.743], [5.41, 6.345, 5.768], [4.071, 7.186, 9.582], [6.736, 7.254, 5.458], [0.232, 10.07, 9.981], [0.376, 8.959, 7.509], [8.032, 5.595, 7.759], [9.531, 3.603, 8.319], [0.558, 3.048, 8.341], [3.46, 4.846, 8.34], [6.916, 9.828, 6.057], [4.956, 3.514, 12.794], [7.179, 9.988, 10.13], [0.179, 8.973, 5.91], [4.008, 6.889, 5.073], [3.392, 2.081, 8.362], [5.607, 4.732, 5.444], [1.111, 4.101, 11.263], [7.649, 8.38, 6.249], [3.836, 6.4, 8.217], [9.908, 4.815, 5.938], [5.872, 1.86, 5.794], [0.27, 9.926, 11.645], [5.21, 6.528, 7.366], [1.243, 7.716, 9.638], [9.698, 2.115, 12.808], [7.77, 8.082, 7.859], [5.32, 6.99, 10.593], [10.292, 8.254, 11.756], [9.162, 8.438, 5.611], [3.307, 0.58, 7.739], [7.928, 6.798, 8.821], [9.714, 0.658, 11.998], [0.472, 3.102, 12.348], [0.934, 4.253, 5.833], [2.637, 4.396, 11.743], [4.21, 3.451, 8.625], [7.203, 0.95, 9.5], [9.796, 1.759, 14.378], [1.093, 9.196, 8.94], [6.605, 9.563, 11.678], [0.987, 2.714, 5.211], [4.562, 3.524, 10.199], [1.383, 4.032, 7.362], [1.86, 5.415, 5.2], [4.829, 0.07, 7.487], [1.108, 3.275, 9.839], [6.938, 2.186, 10.348], [2.594, 0.757, 6.284], [7.766, 3.491, 6.28], [8.393, 2.968, 12.43], [0.278, 0.039, 5.404], [2.464, 6.873, 5.67], [5.534, 8.354, 11.392], [0.528, 1.597, 7.593], [10.575, 7.12, 10.621], [1.073, 1.298, 6.063], [7.745, 7.282, 16.049], [8.516, 3.342, 19.905], [9.612, 5.127, 19.593], [3.399, 8.642, 23.315], [1.929, 8.645, 21.921], [3.37, 10.332, 20.006], [9.9, 8.653, 21.714], [3.401, 1.64, 23.314], [9.729, 8.616, 19.662], [11.085, -0.001, 20.119], [8.691, 7.017, 19.526], [2.254, 10.393, 23.736], [11.063, 3.383, 20.037], [3.4, 5.138, 23.312], [0.817, 3.391, 22.199], [5.787, 3.357, 20.115], [8.654, 5.143, 23.299], [4.698, 6.89, 23.685], [6.063, 6.892, 22.209], [4.458, 1.581, 19.573], [4.697, 10.391, 23.69], [8.46, 2.008, 17.695], [6.034, 8.71, 17.711], [3.052, 3.798, 16.544], [9.9, 1.642, 21.717], [0.697, 1.67, 18.05], [1.932, 5.14, 21.916], [6.061, 10.392, 22.212], [1.958, 3.409, 18.164], [5.545, 4.85, 18.121], [5.905, 10.293, 19.923], [9.06, 4.278, 15.329], [4.646, 8.646, 21.729], [8.307, 4.995, 18.018], [11.188, 6.952, 19.979], [5.908, 1.633, 18.146], [3.154, 1.358, 17.991], [7.176, 8.643, 21.916], [6.064, 3.391, 22.209], [8.256, 2.488, 15.642], [6.584, 3.483, 16.271], [7.178, 1.64, 21.922], [11.097, 6.852, 16.274], [0.819, 6.892, 22.198], [4.688, 8.699, 19.488], [9.951, 6.895, 23.667], [7.507, 10.39, 23.734], [8.653, 8.643, 23.301], [9.904, 5.144, 21.714], [4.422, 5.058, 19.69], [2.253, 3.392, 23.736], [9.949, 10.395, 23.677], [4.65, 1.639, 21.728], [3.031, 8.495, 18.259], [1.935, 10.358, 18.619], [10.975, 8.878, 18.08], [8.655, 1.641, 23.305], [0.815, 10.395, 22.202], [4.698, 3.388, 23.685], [7.123, 0.071, 17.988], [9.784, 1.762, 19.5], [7.178, 5.143, 21.915], [7.508, 3.396, 23.73], [2.256, 6.889, 23.73], [2.897, 5.626, 18.588], [9.948, 3.394, 23.67], [1.502, 6.964, 18.028], [4.65, 5.138, 21.728], [7.049, 3.476, 18.408], [1.932, 1.643, 21.92], [7.509, 6.894, 23.728], [8.643, 10.338, 19.251], [6.891, 10.205, 14.368], [5.143, 6.557, 16.01], [10.276, 9.325, 15.132], [6.523, 2.272, 12.445], [6.905, 1.718, 14.288], [9.29, 5.817, 16.485], [5.691, 8.884, 15.12], [10.91, 5.005, 18.02], [2.662, 1.784, 14.315], [4.894, 4.608, 16.32], [3.286, 3.287, 19.67], [3.206, 7.784, 13.822], [7.791, 0.049, 16.118], [5.332, 6.905, 20.061], [1.576, 10.04, 12.501], [7.911, 5.982, 13.125]]}, "run_times": ["melt and quench of 2 cells with the learned potential PET-MAD, 64 runs (160 atoms): 2,066 to 4,854 s each on 4 vCPUs (AMD EPYC, Intel Xeon).", "r²SCAN relaxation, 127 runs (160 atoms): 124 to 1,353 s each on 16 vCPUs (AMD EPYC, Intel Xeon).", "HSE06 single point, 4 runs (160 atoms): 469 to 1,361 s each on 16 vCPUs (AMD EPYC, Intel Xeon)."]}